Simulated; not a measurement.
{"formula": "Cs2SBr6", "space_group": "Fm-3m", "property": "spin–orbit splittings at the band edges", "method": {"name": "r²SCAN with spin–orbit coupling", "program": "dft", "known_error": "In our tests on 11 semiconductors with no atom heavier than tellurium, r²SCAN's split-off energies were typically 5% under the measured ones (in Carrier and Wei, arXiv:cond-mat/0403409), while its gaps are usually too narrow, and its spin splittings have had only one test against measurement (Sakano et al., arXiv:1205.3005)."}, "notes": ["The bands, and so the gap, were made self-consistent with spin–orbit coupling, with no atom moved.", "The crystal has an inversion, which with time reversal keeps every level twofold, so no band's spins are split.", "The remaining notes are on the crystal's structure and ground state.", "The gap of a halide in r²SCAN+rVV10 is typically 25 to 35% too narrow, by our tests."], "structure": {"cell": {"a": 10.577}, "sites": [["Cs", "8c", 0.25, 0.25, 0.25], ["S", "4a", 0, 0, 0], ["Br", "24e", 0.2375, 0, 0]], "relaxed_in": "r²SCAN+rVV10", "starting_structure": "a calculated one from the Open Quantum Materials Database"}, "values": {"r²SCAN_gap_without_the_coupling_eV": 1.65, "r²SCAN_gap_with_the_coupling_eV": 1.56, "valence_top_at": "Γ", "conduction_bottom_at": "L", "valence_split_off_energy_eV": 0.26, "valence_spin_splitting_meV": 0, "valence_spin_splitting_coefficient_α_eV_Å": 0, "conduction_spin_splitting_meV": 0, "conduction_spin_splitting_coefficient_α_eV_Å": 0}, "ground_state": {"method": "r²SCAN+rVV10", "program": "dft", "energy_above_hull_meV_per_atom": 0, "magnetic_order": "none"}, "notes_on_the_results": {"notes": ["Without the coupling, the valence edge at Γ has three levels within 1.0 meV. With it, the second pair of levels there lies under 1 meV lower than the first, and the third 258 meV lower. That fits one threefold level which the crystal field has split, with a split-off energy of 258 meV, though the levels' orbitals weren't examined.", "Without the coupling, the conduction edge isn't a threefold level that lies clear of the other bands, so it gets no split-off energy.", "The remaining notes are on the crystal's structure and ground state.", "The crystal's relaxation began in space group I4/m with 9 atoms in the primitive cell, and ended within 0.03 Å of the higher symmetry of space group Fm-3m."]}, "run_times": {"this_property": ["r²SCAN single point, 2 runs (9 atoms): 8 s (3×3×3 k-mesh) and 12 s (5×5×5 k-mesh) on 4 vCPUs (Intel Xeon).", "r²SCAN single point with band energies, 2 runs (9 atoms, 3×3×3 k-mesh): 14 s (bands at 45 k-points) and 18 s (bands at 36 k-points) on 4 vCPUs (Intel Xeon).", "r²SCAN+SOC single point with band energies (9 atoms, 3×3×3 k-mesh, with a search for the band edges over many further k-points): 8 s on 16 vCPUs (Intel Xeon).", "Together these used 5.6 vCPU-minutes."]}}